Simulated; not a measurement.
{"formula": "TmNi4P2", "space_group": "P4_2/mnm", "property": "electron–phonon coupling and superconductivity", "method": {"name": "Harmonic phonons and their coupling to the electrons by linear response in r²SCAN, without spin–orbit coupling, and then the isotropic Eliashberg equations, with an assumed μ* of 0.13, the conventional value (arXiv:cond-mat/9604124), which we take at the phonons' root mean square energy", "program": "our DFT code", "known_error": "In our tests on 39 superconductors it gave 0.3 to 5.5 times the measured transition temperature, and typically 1.3 times, on 20 its λ was typically 1.5 times the value inferred from experiment, and a few metals that hardly superconduct, or don't, got transitions of up to 12 K, but no crystal in those tests has 4f moments."}, "notes": ["The mesh of phonons stands for a supercell 12 Å wide. The electrons' smearing of 0.4 eV, with which the phonons were calculated, can hide a weak charge-density wave. For the sums over the Fermi surface, the phonons and their coupling were interpolated onto a much denser mesh.", "The 4f moments of Tm, which would break the pairs and could remove any transition, are left out.", "A transition temperature of zero means that none was found down to 0.1 K.", "The remaining notes are on the crystal's structure and ground state.", "Tm is calculated as trivalent, with its 4f electrons held in the core, so their moment and levels are left out. Its PAW file is pslibrary's, regenerated with an added f projector that was set by agreement with VASP."], "structure": {"cell": {"a": 7.014, "c": 3.551}, "sites": [["Tm", "2a", 0, 0, 0], ["Ni", "8i", 0.1651, 0.5832, 0], ["P", "4f", 0.2795, 0.2795, 0]], "relaxed_in": "r²SCAN", "starting_structure": "a calculated one from the Materials Project"}, "values": {"electron_phonon_coupling_lambda": 0.31, "lambda_by_the_element_that_moves": {"Tm": 0.05, "Ni": 0.2, "P": 0.06}, "three_lowest_branches_share_of_lambda_percent": 8, "most_strongly_coupled_share_of_the_zone_that_gives_half_of_lambda_percent": 44, "superconducting_temperature_without_4f_moments_K": 0.0, "superconducting_temperature_at_other_mu_star_without_4f_moments_K": {"0.10": 0.14, "0.16": 0}, "superconducting_temperature_anisotropic_without_4f_moments_K": 0.0, "sommerfeld_coefficient_with_phonon_enhancement_mJ_per_K2_per_mol_of_formula_units": 14, "states_of_both_spins_at_fermi_level_per_eV_per_atom": 0.66, "plasma_energy_eV": 2.7, "root_mean_square_fermi_speed_1e6_m_per_s": 0.23, "coupling_weighted_logarithmic_mean_phonon_energy_meV": 21, "coupling_weighted_root_mean_square_phonon_energy_meV": 26, "lambda_times_mean_square_phonon_energy_meV2": 200, "phonon_energy_below_which_half_of_lambda_lies_meV": 21, "highest_phonon_energy_meV": 49}, "ground_state": {"method": "r²SCAN", "program": "our DFT code", "energy_above_hull_meV_per_atom": 0, "magnetic_order_without_4f_moments": "none"}, "notes_on_the_results": {"notes": ["With an eighth of the points on the mesh for the Fermi surface, λ comes out 1% higher. The full mesh's density of states is within 3% of the converged one. The phonons' own mesh wasn't refined. At q = (0.5, 0, 0) and q = (0.5, 0, 0.5) in the reciprocal axes of the cell that is given, where a distortion would double the primitive cell, the phonons are merely interpolated, so an instability there could be missed."]}, "run_times": {"this_property": ["Our DFT code, r²SCAN single point, 2 runs (14 atoms): 8 s (72 k-points) and 23 s (504 k-points) on 4 vCPUs (Intel Xeon).", "Our DFT code, r²SCAN relaxation (14 atoms, 216 k-points, 3 steps): 9 s on 16 vCPUs (AMD EPYC).", "Our DFT code, r²SCAN DFPT electron–phonon coupling with its ground state, Boltzmann resistivity and Eliashberg equations (14 atoms, 216 k-points, 8-point q-mesh, 4,096-point fine k- and q-mesh): 73 min on 60 vCPUs (Intel Xeon).", "Together these used 73 vCPU-hours."]}}